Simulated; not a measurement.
{"formula": "SrAg4As2", "space_group": "P4_2/mnm", "property": "optical response and colour of a metal", "method": {"name": "r²SCAN", "program": "dft", "known_error": "In our tests on 21 metals, its reflectance near 633 nm missed the measured one by 4 percentage points in the median, but by 19 to 28 in copper, TiN and AuAl₂, and in an earlier test by 38 in VN."}, "notes": ["The spectrum is that of independent particles, without local fields or spin–orbit coupling. The free electrons' damping isn't calculated, but taken as 0.1 eV. The transitions between bands are smeared by 0.1 eV, and their lifetimes, which would smooth peaks and dips, are left out.", "A reflectance is a flat surface's at normal incidence, and the colour is that of its mirror reflection in daylight. They and ε are means over polarisations. The film is free-standing and has that mean ε, and the sunlight is AM1.5G. The sphere is far smaller than the wavelength, and a value for a range is a mean over photon energy.", "r²SCAN puts the filled d bands of Ag too high, so any transitions from them begin too low, in a true metal by some tenths of an eV.", "The lowest plasmon is taken as the first energy at which ε₁ rises through zero with an ε₂ under 2, or under 5 if that zero is sharp. The strongest peak of energy loss can lie far higher. Over 8 eV ε₁ often grazes zero, so the plasmon can be many eV wide, and another zero could have counted. Its energy hasn't been tested against measurement."], "caution": "The crystal's structure or ground state is in some doubt; see the notes after the results.", "values": {"unscreened_plasma_energy_of_free_electrons_eV": 2.7, "least_unscreened_plasma_energy_over_polarisations_eV": 2.18, "polarisation_of_plasmon_and_onset": "along c", "lowest_plasmon_eV": 11.95, "interband_onset_eV": null, "reflectance_percent": {"450 nm": 46, "550 nm": 52, "633 nm": 46, "650 nm": 45}, "permittivity_at_633_nm": {"ε1": 14, "ε2": 17}, "interband_ε2": {"0.5 eV": 5.7, "0.75 eV": 6.0, "1 eV": 8.6, "1.25 eV": 14, "1.5 eV": 14, "2 eV": 18, "3 eV": 12, "5 eV": 5.9}, "colour_CIELAB": {"L*": 76, "a*": -6, "b*": 4, "C*": 7}, "sunlight_absorbed_by_an_opaque_piece_percent": 55, "daylight_through_a_10_nm_film_percent": 22, "width_of_hyperbolic_range_eV": 0.05, "absorption_of_a_small_sphere_in_water_um2_per_um3": {"400 to 700 nm": 14, "700 to 1350 nm": 4.4}, "mean_interband_ε2_from_800_to_2500_nm": 9.8}, "structure": {"cell": {"a": 8.156, "c": 4.34}, "sites": [["Sr", "2a", 0, 0, 0], ["Ag", "8i", 0.1593, 0.5869, 0], ["As", "4f", 0.2832, 0.2832, 0]], "relaxed_in": "r²SCAN", "starting_structure": "a calculated one from the Alexandria database"}, "ground_state": {"method": "r²SCAN", "program": "dft", "energy_above_hull_meV_per_atom": 7, "magnetic_order": "none"}, "notes_on_the_results": {"notes": ["The free electrons' plasma energy is 2.70 eV (2.2 across c and 3.5 along c). The plasmon is given for light polarised along c, where the crystal conducts best. That polarisation's ε₁ first rises through zero at 0.80 eV, but with an ε₂ of 8.7 that is too damped to count as a plasmon. The lowest zero that is sharp, or has little loss, is the plasmon at 11.95 eV.", "Up to 8 eV, the mean ε₂ of the transitions between bands has local peaks of 16 at 1.4 eV and 22 at 2.2 eV. For light polarised along c, the ε₂ of the transitions between bands is already over 1 at 0.3 eV, the lowest energy that is looked at, so no onset is given. A clear window, in which it stays under 1 just above the plasmon, is looked for only where the plasmon lies under 5 eV.", "At 633 nm, depending on the polarisation, it reflects 47% across c and 43% along c, a contrast of 4 points.", "The absorption of a small sphere of it in water has no strong, clear peak between 0.5 and 5 eV, but rises to 75 μm² per μm³ by 5 eV. The sphere's plasmon needs ε₁ near −3.5 and a small ε₂.", "From 0.62 eV to 0.67 eV the crystal is hyperbolic: ε₁ is negative for one polarisation and positive for another, and in both larger in size than ε₂. The loss matters least at 0.64 eV, where ε is 8.2 + 6.9i across c and −13 + 9.9i along c. Its lower end is set by the positive ε₁, and just beyond it ε is 6.7 + 7.1i across c. Its upper end is set by the negative ε₁, and just beyond it ε is −8.6 + 9.3i along c.", "The remaining notes are on the crystal's structure and ground state.", "Learned potentials relaxed some other structures of this formula and put them higher, and DFT didn't calculate them, so one may still be lower."]}, "run_times": {"this_property": ["r²SCAN single point with independent-particle optics (14 atoms, 216 k-points, 211 bands, k·p interpolation between the k-points): 2.7 min on 4 vCPUs (AMD EPYC)."]}}